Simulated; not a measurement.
{"formula": "Tl3Ce3PaSe8", "space_group": "R-3m", "property": "a calculation that gave no result", "of": {"calculation": "a fit to the energies of spin orders", "settings": {"transition": "Curie"}}, "method": {"name": "a fit to the energies of spin orders, for the crystal as relaxed in r²SCAN+rVV10", "program": "The DFT code for the ground state"}, "notes": ["The remaining notes are on the crystal's structure and ground state.", "Few compounds of Pa have been made, so a missing competing phase is likelier than usual.", "r²SCAN leaves the 4f electron of trivalent Ce at the Fermi level, which can make an insulator a metal. A partly filled 4f shell has several states in r²SCAN, and a calculation can end in one that is up to 0.1 eV per atom above the lowest.", "A partly filled 5f shell has several states in r²SCAN, and a calculation can end in one that is up to 0.1 eV per atom above the lowest, with another gap and another ranking of the magnetic orders.", "r²SCAN puts the filled 5f levels of protactinium too high and the empty ones too low, so the real gap may be much wider than r²SCAN's.", "With spin–orbit coupling a gap in r²SCAN+rVV10 is usually too narrow, so it needn't be nearer the real one than the gap without.", "r²SCAN+rVV10 can choose the wrong magnetic order, or give one to a crystal that really has none."], "caution": "The crystal's structure or ground state is in some doubt; see the notes after the results.", "structure": {"cell": {"a": 8.622, "c": 22.869}, "sites": [["Tl", "9d", 0.5, 0, 0.5], ["Ce", "9e", 0.5, 0, 0], ["Pa", "3a", 0, 0, 0], ["Se", "6c", 0, 0, 0.2627], ["Se", "18h", 0.1609, 0.8391, 0.0691]], "relaxed_in": "r²SCAN+rVV10", "starting_structure": "a calculated one from the Alexandria database"}, "ground_state": {"method": "r²SCAN+rVV10", "program": "dft", "energy_above_hull_meV_per_atom": 34, "magnetic_order": "ferromagnetic", "kind_of_order_is_decided_in_this_method": false}, "notes_on_the_results": {"notes": ["The calculation in r²SCAN+rVV10 gave no ordering temperature. The couplings were to be fitted to the energies of collinear orders. 14 runs were made, in cells of up to 30 atoms, of which 7 are left out, for moments that changed their sizes or directions. The k-meshes have 24 to 50 points. That leaves too few to fix the couplings, so there are no values. Spins that turn over or change size with their order don't follow a Heisenberg model.", "The remaining notes are on the crystal's structure and ground state.", "The ground state's moments on protactinium are the spins alone, without the orbital moments that spin–orbit coupling brings. The real moments on protactinium, and their order, may be quite different, or they may vanish.", "The magnetic order is undecided, since the lowest states are too close to rank with confidence.", "The gap depends on the order: in r²SCAN+rVV10 and on the same k-points, another state, with opposed spins and no net moment, has a gap that is 0.07 eV wider."]}, "run_times": {"this_calculation": ["r²SCAN+rVV10 single point, 14 runs (spin-polarised): from 1.7 min (15 atoms, 50 k-points) to 51 min (30 atoms, 24 k-points) on 16 vCPUs, summing to 2.6 h."]}}